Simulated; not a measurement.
{"formula": "Ag3PS4", "space_group": "P-43n", "property": "barrier to an ion's migration", "of": {"ion": "Ag", "charge": 1, "mechanism": "vacancy", "path": "the easiest"}, "method": {"name": "HSE06 in a supercell, on paths from nudged elastic bands in the learned potential PET-MAD", "program": "The DFT code, with UPET 0.3.1 and ASE 3.30 for the paths", "known_error": "In our tests on 21 barriers of charged defects in insulators, nearly all of them vacancies, HSE06 missed the measured one by 0.16 eV on average and was too low in 17, where r²SCAN missed by 0.13 eV."}, "notes": ["The barrier is the least energy, above the lowest form of one isolated vacancy, at which the hops that were found join into an endless path. The energy to make the vacancy, its binding to other defects, and zero-point motion are left out.", "The supercell has 64 atoms and repeats every 12.0 Å, with the crystal's lattice held. The vacancy is made by removing Ag⁺, against a uniform background charge, so no polaron goes with it. The lattice is r²SCAN's, and HSE06's own could give another barrier. The potential has no notion of charge, so its own energies may be those of another charge.", "The potential's own figures and the size corrections come from structures that the learned potential PET-MAD relaxed and DFT didn't. The potential was trained on r²SCAN, and has no notion of charge.", "Each energy has its own size correction, for the strain between the defect and its periodic copies, which the potential finds in a cell of 256 atoms.", "HSE06 samples the supercell's whole zone with one special k-point.", "The search follows a limited number of forms and hops, and can miss a lower path.", "Fixed settings of the search for hops, unless a run says otherwise: BFGS relaxes the defect's forms to 0.015 eV/Å or for 150 steps, whichever comes first. Each hop is first relaxed halfway along, in up to 5 of the roomiest ways past the atoms in between. Only hops that may bear on a barrier, and a few more, get a band, by one of those ways. Another way gets one only if its middle lies below that band's top, so a lower way can be missed. A band starts with 5 to 9 images between its ends, and has springs of 1 eV/Å² and the improved tangent. FIRE moves it to 0.3 eV/Å or for 25 steps, and then, with its top image climbing and looser limits for the others, to 0.04 eV/Å or for 80 steps. A band that passes a resting place is split there. A top image that hasn't settled is then moved on its own, by BFGS. A hop is given up if its ends relax to other places, if over 0.12 eV/Å is left on its top image, or if an atom jumps over 2.2 Å between images. In a larger cell BFGS relaxes each form and saddle to 0.01 eV/Å or for 110 steps, with a saddle kept from moving along its unstable mode, or along its band if none is found. It counts as lost there if its fastest atom's distance to one of its 4 nearest neighbours changes by over 0.3 Å. Any band still running 120 minutes into the search is stopped, and so is any relaxation at 180 minutes.", "Fixed settings of the denser bands in PET-MAD: up to 12 hops that still have no saddle, and may decide the easiest path or the barrier that was asked for, get such bands from two starts, and keep the lower. Those have 7 to 35 images between their ends, whatever number the run has set, and springs of 5 eV/Å². FIRE moves them whole for up to 250 steps, and only then do their top images climb, by BFGS. They are given up 220 minutes into the search, and in this potential the search's other two limits on time are 180 minutes longer than usual.", "Fixed settings of DFT's correction of a hop: it takes up to 10 quasi-Newton steps, which start from the potential's force constants and move no atom over 0.2 Å. They end once the next is predicted to change the energy by under 0.02 eV, or 0.06 after the last that is allowed, and that change is added. A saddle whose first forces reach 0.15 eV/Å (rms) is also tested by a step off it, if any step is left. HSE06 takes its own such steps after the semilocal functional's, from that one's geometry and force constants wherever it has settled the cell.", "The remaining notes are on the crystal's structure and ground state.", "r²SCAN puts Cu's and Ag's filled d levels too high, so such a compound's gap is typically 0.6 to 1.1 eV too narrow, and can close."], "caution": "Some of these results are doubtful; see the notes after them.", "structure": {"cell": {"a": 6.926}, "sites": [["Ag", "6c", 0.25, 0.5, 0], ["P", "2a", 0, 0, 0], ["S", "8e", 0.1718, 0.1718, 0.1718]], "relaxed_in": "r²SCAN", "starting_structure": "a calculated one from the Open Quantum Materials Database"}, "values": {"barrier_eV": 0.14, "path_crosses_the_crystal": "along ⟨100⟩, or along a like direction in a separate row", "hops_calculated_in_DFT": [{"between": "two Ag sites", "length_Å": 3.46, "direction": "along ⟨100⟩", "saddle_above_the_lowest_form_eV": 0.14}], "neighbours_of_the_moving_ion": {"at_the_limiting_saddle": "4 S at 2.72 to 2.75 Å, 2 more S at 3.37 Å and 2 P at 3.44 Å", "nearest_other_atom_there": "S at 3.45 Å", "nearest_S_there_had_they_not_moved": "2.79 to 2.87 Å", "nearest_S_when_it_is_on_its_lattice_site": "4 at 2.62 Å"}, "size_correction_in_the_barrier_eV": 0.0, "by_the_learned_potential_alone": {"barrier_eV": 0.15, "energies_along_the_limiting_hop_without_size_correction_eV": [0.01, 0.06, 0.13, 0.15, 0.13, 0.06, 0.01], "limiting_hop_bows_by_Å": 0.0}}, "ground_state": {"method": "r²SCAN", "program": "dft", "energy_above_hull_meV_per_atom": 27, "magnetic_order": "none"}, "notes_on_the_results": {"notes": ["In PET-MAD the perfect supercell is slightly unstable: relaxed from small random shifts, its atoms end up to 0.19 Å from their sites, and its energy falls by 0.8 meV per atom, or 0.05 eV in all. The hops are those of the distorted supercell, with one of each kind standing for the rest.", "For comparison, r²SCAN by the DFT code puts the limiting saddle 0.16 eV above the same form of the vacancy, with the same correction for the cell's size, where HSE06 has 0.14.", "On the vacancy as r²SCAN had relaxed it, HSE06 found forces of 0.15 eV/Å (rms), and took 1 step, which moved atoms by up to 0.14 Å. On the saddle as r²SCAN had relaxed it, HSE06 found forces of 0.15 eV/Å (rms), and took 1 step, which moved atoms by up to 0.11 Å.", "Of 2 candidate hops, the potential has a finished band for each. With no correction for the cell's size, it has the limiting hop's top at 0.15 eV. The lowest hop that this calculation left to the potential is one of 4.24 Å along ⟨211⟩, with its top at 0.23 eV.", "HSE06's barrier was sought only for the easiest path. In the semilocal functional, the easiest path takes 0.16 eV, and joining hops into one network in all three directions takes 0.25 eV, by a calculation that rests partly on structures which only the potential relaxed.", "In the supercell the potential has 0.15 eV for the saddle that limits its own easiest path, and on the same structures, with no atom moved, a second potential, PET-OMat, has 0.21 eV.", "The remaining notes are on the crystal's structure and ground state.", "The crystal lies 27 meV per atom above another structure of this formula, a measured one (COD 1510028) in space group Pmn2_1."]}, "run_times": {"this_property": ["HSE06 single point, 5 runs: from 18 s (16 atoms, 3×3×3 k-mesh) to 65 s (63 atoms, 1 k-point, charged cell) on 16 vCPUs (AMD EPYC), summing to 4.1 min.", "r²SCAN single point, 5 runs: from 6 s (16 atoms, 3×3×3 k-mesh) to 24 s (63 atoms, 1 k-point, charged cell) on 4 vCPUs (AMD EPYC), summing to 95 s.", "The learned potential PET-MAD, relaxations and nudged elastic bands for a vacancy's hops, then single points of the smaller cell in PET-OMat (63 atoms, at least 2 paths, minima and saddles relaxed again with 255 atoms): 2.7 min on 16 vCPUs (AMD EPYC).", "The learned potential PET-MAD, finite-difference Hessian to precondition DFT's steps, 2 runs (63 atoms): 58 s each on 4 vCPUs (AMD EPYC).", "Together these used 2.1 vCPU-hours."]}}